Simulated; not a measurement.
{"formula": "Sr2GeSbAs", "space_group": "P2_1/m", "property": "electric field gradients and quadrupole couplings", "method": {"name": "r²SCAN+rVV10", "program": "dft", "known_error": "In our tests on 74 crystals, 83 quadrupole couplings of various elements lay typically 10% from the measured ones, and within 25% four times in five, though small ones can be far off."}, "notes": ["The gradients are for atoms at rest. Vzz is the tensor's principal value of largest size. A coupling is the size of eQVzz/h, for the isotope's tabulated quadrupole moment Q (Stone, IAEA, INDC(NDS)-0833, 2021). A site's number counts its element's sites in the structure's order.", "Spin–orbit coupling is left out, which can move the gradients at and beside Sb. In our tests it moved some heavy elements' by next to nothing, and Bi's in Bi₂Se₃ by over half."], "caution": "Some of these results are doubtful; see the notes after them.", "structure": {"cell": {"a": 7.408, "b": 4.411, "c": 10.077, "beta": 107.03}, "sites": [["Sr", "2e", 0.231, 0.25, 0.4026], ["Sr", "2e", 0.2329, 0.25, -0.0173], ["Ge", "2e", 0.5041, 0.25, 0.8049], ["Sb", "2e", 0.699, 0.25, 0.328], ["As", "2e", 0.8312, 0.25, 0.8106]], "relaxed_in": "r²SCAN+rVV10", "starting_structure": "a calculated one from the Alexandria database"}, "values": {"sites": {"Sr1": {"Vzz_1e21_V_per_m2": 7.46, "asymmetry": 0.29, "isotope": "87Sr", "quadrupole_coupling_size_MHz": 55.0, "highest_NQR_line_MHz": 9.11}, "Sr2": {"Vzz_1e21_V_per_m2": -4.83, "asymmetry": 0.17, "isotope": "87Sr", "quadrupole_coupling_size_MHz": 35.7, "highest_NQR_line_MHz": 5.93}, "Ge": {"Vzz_1e21_V_per_m2": -9.92, "asymmetry": 0.55, "isotope": "73Ge", "quadrupole_coupling_size_MHz": 47.0, "highest_NQR_line_MHz": 7.64}, "Sb": {"Vzz_1e21_V_per_m2": -26.2, "asymmetry": 0.78, "isotope": "121Sb", "quadrupole_coupling_size_MHz": 344, "highest_NQR_line_MHz": 94.2}, "As": {"Vzz_1e21_V_per_m2": 18.4, "asymmetry": 0.1, "Vzz_axis": "towards a neighbouring Ge", "isotope": "75As", "quadrupole_coupling_size_MHz": 138, "highest_NQR_line_MHz": 69.2}}}, "ground_state": {"method": "r²SCAN+rVV10", "program": "dft", "energy_above_hull_meV_per_atom": 103, "magnetic_order": "none"}, "notes_on_the_results": {"notes": ["By Löwdin's projections, As's p orbital along the axis of Vzz holds 1.08 electrons, and the two across it 1.42 each on average. These counts move charge from anions to cations, so they compare only between sites with like neighbours, and to about 0.03 electron. In our tests such counts followed large changes of a gradient, but not always those of about 10%.", "At Sr1, Sr2, Ge and Sb, a coarser mesh of k-points may change the gradient by up to a quarter, or by 0.04 × 10²¹ V/m² where it is small.", "The remaining notes are on the crystal's structure and ground state.", "The crystal's relaxation moved far from the starting structure."]}, "run_times": {"this_property": ["r²SCAN+rVV10 single point with electric field gradients, 2 runs (10 atoms): 15 s (630 k-points) and 45 s (1,248 k-points) on 16 vCPUs (AMD EPYC).", "r²SCAN+rVV10 single point (10 atoms, 280 k-points): 24 s on 16 vCPUs (AMD EPYC).", "Together these used 22 vCPU-minutes."]}}